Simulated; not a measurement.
{"formula": "PdIrF6", "space_group": "P-31c", "property": "a calculation that gave no result", "of": {"calculation": "a fit to the energies of spin orders", "settings": {"transition": "Néel"}}, "method": {"name": "a fit to the energies of spin orders, for the crystal as relaxed in r²SCAN", "program": "The DFT code for the ground state"}, "notes": ["The remaining notes are on the crystal's structure and ground state.", "The ground state's band edges weren't searched for again with spin–orbit coupling, so its gap with that may be too wide. The ground state's two gaps alone don't show whether spin–orbit coupling has inverted the bands.", "With spin–orbit coupling a gap in r²SCAN is usually too narrow, unless the bands are inverted, so it needn't be nearer the real one than the gap without.", "The magnetic orders were compared without spin–orbit coupling, which is strong on Ir, and can change which is lowest.", "r²SCAN can choose the wrong magnetic order, or give one to a crystal that really has none."], "caution": "Some of these results are doubtful; see the notes after them.", "structure": {"cell": {"a": 4.992, "c": 9.583}, "sites": [["Pd", "2c", "1/3", "2/3", 0.25], ["Ir", "2b", 0, 0, 0], ["F", "12i", 0.0177, 0.3242, 0.6184]], "relaxed_in": "r²SCAN", "starting_structure": "a calculated one from the Alexandria database"}, "ground_state": {"method": "r²SCAN", "program": "dft", "energy_above_hull_meV_per_atom": 5, "magnetic_order": "antiferromagnetic", "kind_of_order_is_decided_in_this_method": false}, "notes_on_the_results": {"notes": ["Those differ slightly, which adds to the error of any difference between the runs, and can by itself fail a check.", "The calculation in r²SCAN gave no ordering temperature. The couplings were to be fitted to the energies of collinear orders. 12 runs were made, in cells of up to 32 atoms, of which 4 are left out, for moments that changed their sizes or directions. The k-meshes have 54 to 108 points. The order's distortion, which is averaged out of the structure, is left out of these runs too. It lowers the calculated order, so the model can understate that order's stability and its ordering temperature. That leaves too few to fix the couplings, so there are no values. Spins that turn over or change size with their order don't follow a Heisenberg model.", "The remaining notes are on the crystal's structure and ground state.", "The crystal lies 5 meV per atom above another structure of this formula, one from OQMD in space group R-3.", "The magnetic order is undecided, since a last start reached a state below the one that is given, and no other orders were tried there.", "Relaxed from the opposed order's symmetrised structure, with the net moment held at 6 μB in the primitive cell, the crystal reaches a state with parallel spins that lies 6.0 meV per Pd or Ir atom below the state that is given, with a gap of about 0.5 eV.", "In its magnetic order, a distortion strains the crystal by up to 0.6% and shifts atoms by up to 0.03 Å, which is averaged out in the structure that is given.", "Without a U, the gap in r²SCAN of a compound with moments on an open d shell can be several times too narrow."]}, "run_times": {"this_calculation": ["r²SCAN single point, 5 runs (32 atoms, 54 k-points, spin-polarised): 23 to 49 s each on 16 vCPUs (AMD EPYC), summing to 3.3 min.", "r²SCAN single point, 4 runs (16 atoms, 108 k-points, spin-polarised): 17 to 34 s each on 4 vCPUs (AMD EPYC), summing to 1.7 min.", "r²SCAN single point, 2 runs (32 atoms, 54 k-points, spin-polarised): 52 s to 7.0 min each on 16 vCPUs (AMD EPYC).", "r²SCAN single point (16 atoms, 108 k-points, spin-polarised): 24 s on 4 vCPUs (AMD EPYC).", "Together these used 3.1 vCPU-hours."]}}